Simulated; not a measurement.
{"formula": "HfTi3C2Sb2", "space_group": "P3m1", "property": "optical response and colour of a metal", "method": {"name": "r²SCAN", "program": "dft", "known_error": "In our tests on 21 metals, its reflectance near 633 nm missed the measured one by 4 percentage points in the median, but by 19 to 28 in copper, TiN and AuAl₂, and in an earlier test by 38 in VN."}, "notes": ["The spectrum is that of independent particles, without local fields or spin–orbit coupling. The free electrons' damping isn't calculated, but taken as 0.1 eV. The transitions between bands are smeared by 0.1 eV, and their lifetimes, which would smooth peaks and dips, are left out.", "A reflectance is a flat surface's at normal incidence, and the colour is that of its mirror reflection in daylight. They and ε are means over polarisations. The film is free-standing and has that mean ε, and the sunlight is AM1.5G. The sphere is far smaller than the wavelength, and a value for a range is a mean over photon energy. The dip is the lowest clear local minimum from 390 to 750 nm, and its place is only rough.", "The lowest plasmon is taken as the first energy at which ε₁ rises through zero with an ε₂ under 2, or under 5 if that zero is sharp. The strongest peak of energy loss can lie far higher. Over 8 eV ε₁ often grazes zero, so the plasmon can be many eV wide, and another zero could have counted. Its energy hasn't been tested against measurement."], "structure": {"cell": {"a": 3.289, "c": 13.263}, "sites": [["Hf", "1a", 0, 0, 0], ["Ti", "1a", 0, 0, 0.3378], ["Ti", "1b", "1/3", "2/3", 0.4994], ["Ti", "1b", "1/3", "2/3", 0.8263], ["C", "1c", "2/3", "1/3", 0.4186], ["C", "1c", "2/3", "1/3", 0.9076], ["Sb", "1a", 0, 0, 0.6631], ["Sb", "1b", "1/3", "2/3", 0.1751]], "relaxed_in": "r²SCAN", "starting_structure": "a calculated one from the Open Quantum Materials Database"}, "values": {"unscreened_plasma_energy_of_free_electrons_eV": 4.7, "least_unscreened_plasma_energy_over_polarisations_eV": 3.55, "polarisation_of_plasmon_and_onset": "across c", "lowest_plasmon_eV": 19.11, "interband_onset_eV": null, "reflectance_percent": {"450 nm": 40, "550 nm": 52, "633 nm": 58, "650 nm": 57}, "permittivity_at_633_nm": {"ε1": -3.6, "ε2": 21}, "dip_in_reflectance": {"wavelength_nm": 460, "reflectance_percent": 40}, "interband_ε2": {"0.5 eV": 48, "0.75 eV": 35, "1 eV": 31, "1.25 eV": 30, "1.5 eV": 23, "2 eV": 19, "3 eV": 12, "5 eV": 12}, "plasmonic_quality_−ε1/ε2_at_633_nm": 0.17, "colour_CIELAB": {"L*": 77, "a*": 3, "b*": 12, "C*": 13}, "sunlight_absorbed_by_an_opaque_piece_percent": 43, "daylight_through_a_10_nm_film_percent": 30, "width_of_hyperbolic_range_eV": 0.0, "absorption_of_a_small_sphere_in_water_um2_per_um3": {"400 to 700 nm": 17, "700 to 1350 nm": 5.5}, "mean_interband_ε2_from_800_to_2500_nm": 32}, "ground_state": {"method": "r²SCAN", "program": "dft", "energy_above_hull_meV_per_atom": 29, "magnetic_order": "none"}, "notes_on_the_results": {"notes": ["The free electrons' plasma energy is 4.70 eV (5.2 across c and 3.6 along c). The plasmon is given for light polarised across c, where the crystal conducts best. That polarisation's ε₁ first rises through zero at 2.47 eV, but with an ε₂ of 12 that is too damped to count as a plasmon. The lowest zero that is sharp, or has little loss, is the plasmon at 19.11 eV.", "Up to 8 eV, the mean ε₂ of the transitions between bands has a local peak of 13 at 4.1 eV. For light polarised across c, the ε₂ of the transitions between bands is already over 1 at 0.3 eV, the lowest energy that is looked at, so no onset is given. A clear window, in which it stays under 1 just above the plasmon, is looked for only where the plasmon lies under 5 eV.", "At 633 nm, depending on the polarisation, it reflects 60% across c and 54% along c, a contrast of 6 points.", "The absorption of a small sphere of it in water has no strong, clear peak between 0.5 and 5 eV, but rises to 45 μm² per μm³ by 5 eV. The sphere's plasmon needs ε₁ near −3.5 and a small ε₂.", "From 4.18 eV to 4.89 eV, ε₁ is negative for one polarisation and positive for another, and that is the widest of several such stretches. But to count as hyperbolic it has to be larger in size than ε₂ in both, and no such range is 0.05 eV wide. Within that stretch it comes nearest at 4.76 eV, where ε is −2.1 + 11i across c and 3.3 + 18i along c."]}, "run_times": {"this_property": ["r²SCAN single point with independent-particle optics (8 atoms, 676 k-points, 110 bands, k·p interpolation between the k-points): 1.7 min on 4 vCPUs (AMD EPYC)."]}}